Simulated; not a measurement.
{"subject": "A step of wet etching: the Si–Si bond of SiH–Si at a corner of a ten-atom cage cut from silicon and capped with H, as on a (111) face, attacked in water by HO₂⁻, as an oxidant, with 3 further water molecules", "context": "The cluster is a free molecule that stands for one site of silicon, with no lattice to hold it. The etchant is met in the SC-1 clean. Clusters and etchants are crossed systematically, so this needn't be a workable etch, and one step's rate isn't a film's etch rate.", "cluster_smiles": "[SiH2]1[SiH]2[SiH2][SiH]3[SiH2][SiH]1[SiH2][SiH:1]([SiH2]2)[SiH2:2]3", "etchant_smiles": "[O-:3][OH:4]", "numbered_atoms": "1 is the centre, 2 leaves it, and 3 or an atom like it attacks, and parts from 4. Protons on N, O, S and halogens are free to move, so the names are of the starting forms.", "total_charge": -1, "method": {"search": "A learned potential (OrbMol-v2), with a correction for the solvent that we fitted to DFT, searched at random for the complexes, intermediates and saddles, with protons passing directly or by way of the other molecules. It kept only paths on which the named etchant breaks the named bond, though a water may bind the centre too, and which leave the cluster's other bonds whole. So an attack by another of the molecules, on another bond or on a capping group may be faster. Most of that search ran on a quicker network that we taught to copy the potential, which then refined the lowest. All structures are closed shells, so no path by way of radicals, or of the solid's own electrons and holes, was searched.", "structures_and_vibrations": "B3LYP-D4 in PySCF, in a C-PCM continuum of water with SMD's radii (but at least 2 Å for metals), then converged the lowest candidates, followed each saddle downhill to both its ends by relaxations in short steps, and gave the vibrations, by differences of its forces. Its basis is def2-SVP on H to F, and def2-TZVP on heavier atoms without the main groups' f functions, with diffuse functions on N, chalcogens and halogens. Every structure, vibration and energy here is from DFT or beyond. ", "energies": "Final energies are single points by PySCF, in the def2-TZVPD basis with density fitting, in SMD's continuum of water at 25 °C, with SMD18's radii for Br and I and at least 2 Å for each metal. Elements past Kr have def2's scalar-relativistic core potentials, and there is no other relativity, no spin–orbit coupling and no counterpoise correction. The second continuum is C-PCM, with 1.2 times the van der Waals radii (1.32 Å for H, and at least 2.4 Å for metals) and no surface tensions. The values in a vacuum are on the same structures. There most ions with two or more negative charges don't bind their last electrons, which only the basis holds in. CCSD(T) is a composite estimate of its basis limit in a vacuum, with ωB97M-V's solvation energy added: Hartree–Fock in quadruple zeta, MP2's correlation extrapolated from triple and quadruple zeta (both by PySCF), and Psi4's DLPNO-CCSD(T) less its local MP2 in triple zeta, with its normal cut-offs, but for a tight one on pairs and looser ones on triples. The bases are jun-cc-pV(n+d)Z for H, B to F and Al to Cl, cc-pwCVnZ for the d block, and aug-cc-pwCVnZ less its highest diffuse shell for the heavier p block, with core potentials from Cu on. The d block's outer cores and the heavier p block's d shells are correlated, and other cores are frozen. On 14 small reactions of ours, the local approximation was 0.014 eV (0.6% of their mean size) from canonical CCSD(T) on average, and at most 0.04 eV (3%), and bound every complex a little too weakly.", "charges_and_bond_orders": "Charges, Wiberg's bond orders (both in intrinsic atomic orbitals) and frontier levels are ωB97M-V's in SMD. Atoms are numbered by their lines in that point's own structure, and angles are in degrees.", "free_energies": "A free energy adds to each method's energy the zero-point and thermal terms of a rigid rotor and harmonic oscillator, with Grimme's free-rotor entropy for soft modes, at 1 mol/L. Each state is the lowest arrangement that was found for it, with no symmetry number or entropy of conformers, so values are for one bond. Changes of conformer and of hydrogen bonds, the moves of protons away from an intermediate's centre or within the reactants' and products' complexes, and a metal's uptake of water are all taken to be fast.", "barriers_and_rates": "The barrier is the largest rise in free energy along the path, from the separate reactants, their complex, or any intermediate that is reached before that rise's top. B3LYP-D4, with estimated thermal terms, judges which minima off the path are so reached. But where such a minimum seemed deep enough to raise the barrier, and its way in lay within about 30 kJ/mol of that top, ωB97M-V at 25 °C settles it for all methods. Every method's barrier is along the path that is lowest by ωB97M-V, which needn't be its own lowest. Rates are Eyring's, with no tunnelling or recrossing. The continuum is that of pure water at 25 °C at every temperature, which is a rough stand-in for a hot or concentrated bath, and its own entropy is counted in the energy. Bringing molecules together costs a gas's entropy here, so a barrier from the separate reactants probably grows too fast with temperature, by roughly 15 kJ/mol in 100 K, and these rates give no reliable activation energy."}, "known_errors": "These calculations missed their check against measurements, in every method. On 31 measured rates of molecules in water, ωB97M-V's barriers are 13 kJ/mol (17%) off on average, which is over a hundredfold in rate. It orders 49 of 53 clearly different pairs of molecules' rates rightly, but its differences are about as far off as the measured ones are large. Against 19 etch rates of Si, Ge and their compounds, each taken as one site's barrier, it's 27 kJ/mol (30%) off, and orders only 16 of 21 clear pairs rightly, so it doesn't predict selectivities. Its 22 activation energies are 30 kJ/mol (51%) too low on average. No molecule tested an oxidation, fluoride's attack on Si, or any bond of Si or Ge but Si–O, and nothing tested HfO₂, ZrO₂, a low-k film or any III–V compound but AlN. For Si–Si and Si–H bonds, ωB97M-V's barriers are 4 kJ/mol (5%) off on average against five etch rates of silicon, in baths with no oxidant. In our oxidations by peroxides, ωB97M-V is on average 14 kJ/mol (about 12% of the barrier) above CCSD(T) at 100 highest saddles whose O–O is over 1.7 Å, by up to 49, but on average level with it at 292 shorter ones. So a barrier with a long O–O is probably too high, and its choice between two mechanisms with unlike O–O lengths is unreliable. The products' complex is the lowest oxidised form that was found, which may lie further steps beyond the last saddle. In our own tests, three new searches in place of the one, with an earlier and less thorough way of following them up, moved 102 barriers by 4 kJ/mol (6%) on average, 13 of them by over 10, and by at most 26. Converging and vibrating the structures again in a triple-zeta basis on every atom moved 21 smaller cases' barriers by 1.2 kJ/mol (1.4%) on average, and by at most 4. The forces leave out the grid's response. Adding it, on a finer grid, moved 34 structures' free energies by 0.3 kJ/mol on average (0.4% of a typical barrier), and by at most 3.", "separate_reactants": {"about": "The zero of every level is the cluster alone at 1 mol/L, and the etchant together with its waters at 1 mol/L, each in the continuum. The etchant's waters are arranged as in a further search, for forms with fewer hydrogen bonds, whose softer vibrations lower the free energy. ", "cluster": {"centre": "Si8", "centre's_charge": 0.03, "centre's_neighbours": [{"atoms": "Si8–Si10", "group": "SiH₂(Si), which leaves", "length_ang": 2.347, "bond_order": 0.99, "charge": 0.24}, {"atoms": "Si8–Si7", "group": "SiH₂(Si)", "length_ang": 2.347, "bond_order": 0.99, "charge": 0.24, "angle_from_the_leaving_atom": 109}, {"atoms": "Si8–Si9", "group": "SiH₂(Si)", "length_ang": 2.347, "bond_order": 0.99, "charge": 0.24, "angle_from_the_leaving_atom": 109}, {"atoms": "Si8–H22", "group": "H", "length_ang": 1.492, "bond_order": 0.96, "charge": -0.08, "angle_from_the_leaving_atom": 110}], "highest_filled_eV": -9.508, "lowest_empty_eV": 0.382}, "etchant_with_its_waters": {"molecules": "HO₂⁻ + 3 H₂O", "highest_filled_eV": -8.871, "imaginary_modes_counted_as_real_per_cm": ["54i"]}}, "mechanism": "oxidation in several steps", "lowest_path_found": [{"point": "the reactants' complex", "molecules": "Si₁₀H₁₆ + HO₂⁻ + 3 H₂O", "free_energy_at_25_C_kJ_per_mol": {"ωB97M-V": 39.1, "ωB97M-V in C-PCM": 38.3}, "energy_without_thermal_terms_by_ωB97M-V_kJ_per_mol": -34.1, "centre": "Si8", "centre's_charge": 0.04, "centre's_neighbours": [{"atoms": "Si8–Si10", "group": "SiH₂(Si), which leaves", "length_ang": 2.343, "bond_order": 0.99, "charge": 0.24}, {"atoms": "Si8–Si7", "group": "SiH₂(Si)", "length_ang": 2.34, "bond_order": 0.99, "charge": 0.26, "angle_from_the_leaving_atom": 115}, {"atoms": "Si8–Si9", "group": "SiH₂(Si)", "length_ang": 2.35, "bond_order": 0.99, "charge": 0.24, "angle_from_the_leaving_atom": 107}, {"atoms": "Si8–H27", "group": "H", "length_ang": 1.493, "bond_order": 0.96, "charge": -0.09, "angle_from_the_leaving_atom": 110}], "imaginary_modes_counted_as_real_per_cm": ["13i"]}, {"point": "saddle 1", "what": "Between the two ends of its descents, Si10–O11 forms.", "unstable_mode_per_cm": "71i", "that_mode_mostly_changes": ["Si10–O11"], "free_energy_at_25_C_kJ_per_mol": {"ωB97M-V": 47.7, "PBE0-D3(BJ)": 50.2, "r²SCAN-D4": 45.7, "ωB97M-V in C-PCM": 45.7}, "energy_without_thermal_terms_by_ωB97M-V_kJ_per_mol": -22.3, "centre": "Si8", "centre's_charge": 0.03, "centre's_neighbours": [{"atoms": "Si8–Si10", "group": "SiH₂(Si), which leaves", "length_ang": 2.345, "bond_order": 0.98, "charge": 0.34}, {"atoms": "Si8–Si7", "group": "SiH₂(Si)", "length_ang": 2.348, "bond_order": 0.99, "charge": 0.23, "angle_from_the_leaving_atom": 109}, {"atoms": "Si8–Si9", "group": "SiH₂(Si)", "length_ang": 2.349, "bond_order": 0.99, "charge": 0.24, "angle_from_the_leaving_atom": 111}, {"atoms": "Si8–H27", "group": "H", "length_ang": 1.488, "bond_order": 0.95, "charge": -0.09, "angle_from_the_leaving_atom": 112}], "other_changing_bonds": [{"atoms": "Si10–O11", "length_ang": 2.499, "bond_order": 0.12}]}, {"point": "intermediate 1", "what": "an intermediate with the bond whole", "molecules": "Si₁₀H₁₇O₂⁻ + 3 H₂O", "free_energy_at_25_C_kJ_per_mol": {"ωB97M-V": 26.4, "PBE0-D3(BJ)": 30.2, "r²SCAN-D4": 24.1, "ωB97M-V in C-PCM": 19.3}, "energy_without_thermal_terms_by_ωB97M-V_kJ_per_mol": -47.7, "centre": "Si8", "centre's_charge": -0.01, "centre's_neighbours": [{"atoms": "Si8–Si10", "group": "SiH₂(O)(Si), which leaves", "length_ang": 2.365, "bond_order": 0.91, "charge": 0.58}, {"atoms": "Si8–Si7", "group": "SiH₂(Si)", "length_ang": 2.35, "bond_order": 0.99, "charge": 0.23, "angle_from_the_leaving_atom": 111}, {"atoms": "Si8–Si9", "group": "SiH₂(Si)", "length_ang": 2.35, "bond_order": 0.99, "charge": 0.23, "angle_from_the_leaving_atom": 114}, {"atoms": "Si8–H27", "group": "H", "length_ang": 1.497, "bond_order": 0.94, "charge": -0.11, "angle_from_the_leaving_atom": 114}]}, {"point": "saddle 2", "what": "Between the two ends of its descents, Si8–O12 forms, Si8–Si10 breaks and O11–O12 breaks.", "unstable_mode_per_cm": "375i", "that_mode_mostly_changes": ["O11–O12", "Si8–O12"], "free_energy_at_25_C_kJ_per_mol": {"ωB97M-V": 58.7, "PBE0-D3(BJ)": 53.3, "r²SCAN-D4": 29.2, "ωB97M-V in C-PCM": 53.7}, "energy_without_thermal_terms_by_ωB97M-V_kJ_per_mol": -14.0, "centre": "Si8", "centre's_charge": -0.06, "centre's_neighbours": [{"atoms": "Si8–Si10", "group": "SiH₂(O)(Si), which leaves", "length_ang": 2.532, "bond_order": 0.6, "charge": 0.62}, {"atoms": "Si8–Si7", "group": "SiH₂(Si)", "length_ang": 2.345, "bond_order": 1.0, "charge": 0.22, "angle_from_the_leaving_atom": 119}, {"atoms": "Si8–Si9", "group": "SiH₂(Si)", "length_ang": 2.356, "bond_order": 0.97, "charge": 0.21, "angle_from_the_leaving_atom": 108}, {"atoms": "Si8–O12", "group": "O(O)(Si)", "length_ang": 2.575, "bond_order": 0.14, "charge": -0.56, "hydrogen_bonds_accepted": 1, "angle_from_the_leaving_atom": 40}, {"atoms": "Si8–H27", "group": "H", "length_ang": 1.5, "bond_order": 0.95, "charge": -0.11, "angle_from_the_leaving_atom": 114}], "other_changing_bonds": [{"atoms": "O11–O12", "length_ang": 1.592, "bond_order": 0.85}]}, {"point": "the products' complex", "molecules": "Si₁₀H₁₇O₂⁻ + 3 H₂O", "free_energy_at_25_C_kJ_per_mol": {"ωB97M-V": -446.4, "PBE0-D3(BJ)": -425.3, "r²SCAN-D4": -443.1, "ωB97M-V in C-PCM": -450.9}, "energy_without_thermal_terms_by_ωB97M-V_kJ_per_mol": -519.2, "centre": "Si8", "centre's_charge": 0.74, "centre's_neighbours": [{"atoms": "Si8–Si10", "group": "SiH₂(O)(Si), which leaves", "length_ang": 4.728, "bond_order": 0, "charge": 0.89}, {"atoms": "Si8–Si7", "group": "SiH₂(Si)", "length_ang": 2.356, "bond_order": 0.93, "charge": 0.16}, {"atoms": "Si8–Si9", "group": "SiH₂(Si)", "length_ang": 2.366, "bond_order": 0.93, "charge": 0.15}, {"atoms": "Si8–O13", "group": "O", "length_ang": 1.619, "bond_order": 0.88, "charge": -1.0, "hydrogen_bonds_accepted": 3}, {"atoms": "Si8–H27", "group": "H", "length_ang": 1.502, "bond_order": 0.88, "charge": -0.18}]}], "barrier": {"at_25_C_kJ_per_mol": {"ωB97M-V": 58.7, "PBE0-D3(BJ)": 53.3, "r²SCAN-D4": 45.7, "LC-ωPBE-D3(BJ)": 87.0, "ωB97M-V in C-PCM": 53.7}, "range_over_the_methods_kJ_per_mol": 41.3, "that_range_as_percent_of_ωB97M-V's_barrier": 70, "by_ωB97M-V_it_runs": "from the separate reactants to saddle 2", "its_parts_by_ωB97M-V_kJ_per_mol": {"energy_in_a_vacuum": -109.7, "the_continuum": 95.7, "zero_point_energy": 9.7, "thermal_enthalpy": -3.0, "minus_T_times_entropy": 66.0}, "the_same_rise_by_the_structures'_B3LYP-D4_kJ_per_mol": 72.6}, "rates": [{"celsius": 25, "barrier_by_ωB97M-V_kJ_per_mol": 58.7, "log10_of_the_rate_per_second_with_1_mol_per_L_of_etchant": {"ωB97M-V": 2.5, "PBE0-D3(BJ)": 3.5, "r²SCAN-D4": 4.8, "LC-ωPBE-D3(BJ)": -2.5, "ωB97M-V in C-PCM": 3.4}, "log10_of_the_dilute_rate_constant_from_the_separate_reactants_by_ωB97M-V_L_per_mol_s": 2.5}, {"celsius": 80, "barrier_by_ωB97M-V_kJ_per_mol": 70.5, "log10_of_the_rate_per_second_with_1_mol_per_L_of_etchant": {"ωB97M-V": 2.4, "PBE0-D3(BJ)": 3.2, "r²SCAN-D4": 4.4, "LC-ωPBE-D3(BJ)": -1.8, "ωB97M-V in C-PCM": 3.2}}], "other_minima": [{"point": "intermediate 2", "what": "an adduct", "molecules": "Si₁₀H₁₇O₂⁻ + 3 H₂O", "free_energy_at_25_C_kJ_per_mol": {"ωB97M-V": 30.6, "PBE0-D3(BJ)": 35.8, "r²SCAN-D4": 29.8, "ωB97M-V in C-PCM": 25.9}, "energy_without_thermal_terms_by_ωB97M-V_kJ_per_mol": -45.3, "centre": "Si8", "centre's_charge": 0.42, "centre's_neighbours": [{"atoms": "Si8–Si10", "group": "SiH₂(Si), which leaves", "length_ang": 2.561, "bond_order": 0.68, "charge": 0.0}, {"atoms": "Si8–Si7", "group": "SiH₂(Si)", "length_ang": 2.361, "bond_order": 0.92, "charge": 0.18, "angle_from_the_leaving_atom": 89}, {"atoms": "Si8–Si9", "group": "SiH₂(Si)", "length_ang": 2.348, "bond_order": 0.95, "charge": 0.18, "angle_from_the_leaving_atom": 89}, {"atoms": "Si8–O11", "group": "O(O)", "length_ang": 1.863, "bond_order": 0.4, "charge": -0.57, "hydrogen_bonds_accepted": 1, "angle_from_the_leaving_atom": 174}, {"atoms": "Si8–H27", "group": "H", "length_ang": 1.497, "bond_order": 0.89, "charge": -0.15, "angle_from_the_leaving_atom": 85}]}], "net_reaction": {"about": "That bond's reaction with the neutral reagent, between separate molecules in the continuum with no explicit water, each at 1 mol/L but for water, which is pure. The path's own products may differ from these, as by taking up water. Against eight measured equilibria, ωB97M-V's net reactions are 28 kJ/mol (109%) too favourable for the four in which HF replaces a borate's OH, and 6 (47%) off on average for the rest.", "smiles": "OO + [SiH2]1[SiH]2[SiH2][SiH]3[SiH2][SiH]1[SiH2][SiH]([SiH2]2)[SiH2]3 >> O + O1[SiH2][SiH]2[SiH2][SiH]3[SiH2][SiH]1[SiH2][SiH]([SiH2]2)[SiH2]3", "free_energy_at_25_C_kJ_per_mol": {"ωB97M-V": -463.4, "PBE0-D3(BJ)": -438.4, "r²SCAN-D4": -453.0, "CCSD(T)": -468.3, "ωB97M-V in C-PCM": -465.5}, "energy_without_thermal_terms_by_ωB97M-V_kJ_per_mol": -477.6}, "other_saddles_or_held_points": {"about": "These are the structures' own B3LYP-D4 energies, with no thermal terms, above the reactants' complex. None is on the paths above.", "list": [{"between": ["the reactants' complex", "intermediate 2"], "is_a_saddle": true, "energy_kJ_per_mol": 9.7, "changing_bonds_ang": ["Si–O 2.51"]}, {"between": ["the products' complex", "intermediate 2"], "is_a_saddle": true, "energy_kJ_per_mol": 30.3, "changing_bonds_ang": ["Si–Si 2.46", "Si–O 2.49", "O–O 1.67"]}]}, "starts_in_the_search": 8829, "series": ["A bond at a corner of a ten-atom cage cut from silicon and capped with H, as on a (111) face, in which what changes is the centre's groups", "Si–Si bonds of a centre with H in cages cut from silicon, in which what changes is the site", "MH–M′ in a ten-atom cage, as on a (111) face, in which what changes is the elements", "SiH–Si at a corner of a ten-atom cage cut from silicon and capped with H, as on a (111) face with each etchant"], "structures_ang": {"the separate cluster": ["Si 2.608 -0.470 -0.555", "Si 1.339 -1.629 1.045", "Si -0.480 -2.666 -0.016", "Si -1.821 -1.046 -1.058", "Si -0.543 0.114 -2.649", "Si 1.279 1.159 -1.601", "Si 0.479 2.664 0.014", "Si -0.793 1.516 1.619", "Si 0.545 -0.113 2.651", "Si -2.605 0.468 0.556", "H 3.126 -1.426 -1.574", "H 3.776 0.179 0.103", "H 2.189 -2.660 1.708", "H -1.287 -3.418 0.986", "H 0.016 -3.638 -1.030", "H -2.979 -1.706 -1.727", "H -0.052 -0.833 -3.688", "H -1.392 1.138 -3.322", "H 2.089 1.896 -2.615", "H -0.364 3.701 -0.643", "H 1.624 3.352 0.674", "H -1.299 2.478 2.642", "H -0.253 -0.840 3.678", "H 1.694 0.539 3.339", "H -3.433 -0.253 1.562", "H -3.466 1.494 -0.097"], "the reactants' complex": ["Si 1.613 -3.520 0.106", "Si 2.817 -2.151 -1.377", "Si 3.655 -0.292 -0.211", "Si 1.881 0.927 0.733", "Si 0.803 -0.526 2.220", "Si -0.165 -2.301 1.043", "Si -1.524 -1.679 -0.757", "Si -0.389 -0.185 -2.156", "Si 1.393 -1.401 -3.088", "Si 0.553 1.655 -1.053", "O -2.720 0.244 1.918", "O -1.744 0.797 0.977", "O -1.006 2.905 2.295", "O -3.045 4.274 0.958", "O -3.418 1.972 -0.599", "H 1.101 -4.711 -0.628", "H 2.531 -4.012 1.173", "H 3.949 -2.924 -1.970", "H 4.433 0.567 -1.149", "H 4.592 -0.754 0.853", "H 2.445 2.100 1.464", "H -0.104 0.138 3.184", "H 1.898 -1.135 3.040", "H -0.915 -3.200 1.971", "H -2.896 -1.258 -0.371", "H -1.716 -2.924 -1.567", "H -1.286 0.280 -3.256", "H 0.879 -2.569 -3.858", "H 2.167 -0.546 -4.034", "H -0.461 2.658 -0.647", "H 1.459 2.332 -2.029", "H -3.091 -0.505 1.421", "H -1.255 2.045 1.804", "H -1.125 2.704 3.235", "H -2.328 3.893 1.514", "H -3.256 3.535 0.343", "H -3.010 2.081 -1.470", "H -2.715 1.489 -0.029"], "saddle 1": ["Si -0.102 -1.761 -3.858", "Si -1.004 -2.906 -2.019", "Si 0.731 -3.773 -0.701", "Si 2.050 -2.004 0.093", "Si 3.009 -0.975 -1.785", "Si 1.315 -0.044 -3.113", "Si 0.060 1.453 -1.813", "Si -0.861 0.369 0.054", "Si -2.217 -1.395 -0.699", "Si 0.866 -0.420 1.431", "O -0.132 1.329 2.910", "O 0.688 1.378 4.117", "O -2.380 4.191 2.090", "O -2.581 1.853 3.657", "O 0.362 3.637 1.805", "H -1.201 -1.192 -4.688", "H 0.663 -2.709 -4.717", "H -1.903 -3.997 -2.498", "H 1.540 -4.737 -1.502", "H 0.137 -4.535 0.436", "H 3.171 -2.603 0.887", "H 3.799 -1.942 -2.602", "H 3.943 0.108 -1.362", "H 1.895 0.669 -4.290", "H -1.028 2.047 -2.642", "H 0.929 2.575 -1.351", "H -1.747 1.339 0.753", "H -3.350 -0.831 -1.487", "H -2.804 -2.114 0.468", "H 1.975 0.519 1.750", "H 0.442 -1.242 2.592", "H 1.591 1.274 3.766", "H -1.420 4.095 1.895", "H -2.573 3.393 2.632", "H -1.637 1.596 3.392", "H -3.145 1.162 3.280", "H 0.201 2.715 2.202", "H 0.718 3.479 0.919"], "intermediate 1": ["Si 3.894 0.468 1.810", "Si 3.262 2.229 0.394", "Si 1.468 3.405 1.334", "Si -0.358 1.929 1.423", "Si 0.288 0.423 3.108", "Si 2.034 -0.890 2.261", "Si 1.288 -1.808 0.237", "Si 0.680 -0.170 -1.335", "Si 2.477 1.318 -1.618", "Si -1.333 0.893 -0.694", "O -2.089 0.116 -2.200", "O -3.518 0.410 -2.293", "O -2.643 -3.408 -0.692", "O -4.619 -1.504 -0.674", "O -1.930 -2.400 -3.122", "H 4.981 -0.335 1.180", "H 4.440 1.016 3.085", "H 4.448 3.097 0.121", "H 1.887 3.987 2.646", "H 1.183 4.570 0.442", "H -1.448 2.743 2.078", "H 0.726 1.045 4.396", "H -0.833 -0.501 3.462", "H 2.436 -1.988 3.192", "H 0.118 -2.696 0.504", "H 2.353 -2.674 -0.348", "H 0.583 -0.898 -2.639", "H 3.582 0.583 -2.301", "H 2.071 2.424 -2.535", "H -1.680 2.274 -1.145", "H -2.319 0.232 0.214", "H -3.922 -0.279 -1.700", "H -1.904 -3.217 -0.094", "H -2.325 -3.121 -1.586", "H -4.718 -1.128 0.214", "H -3.917 -2.197 -0.580", "H -2.683 -2.501 -3.723", "H -1.962 -1.449 -2.823"], "saddle 2": ["Si 0.820 1.158 -3.682", "Si 1.913 -0.867 -3.228", "Si 3.511 -0.461 -1.565", "Si 2.452 0.202 0.422", "Si 1.291 2.192 -0.031", "Si -0.280 1.907 -1.749", "Si -1.831 0.273 -1.098", "Si -0.675 -1.656 -0.435", "Si 0.386 -2.435 -2.388", "Si 1.074 -1.468 1.387", "O -0.530 -0.772 3.631", "O -0.500 -1.115 2.077", "O -1.303 1.827 3.406", "O -3.361 -1.442 2.259", "O -3.879 1.307 2.621", "H -0.171 0.974 -4.780", "H 1.809 2.174 -4.145", "H 2.574 -1.370 -4.470", "H 4.462 0.593 -2.025", "H 4.312 -1.695 -1.324", "H 3.537 0.563 1.389", "H 2.253 3.268 -0.408", "H 0.586 2.666 1.197", "H -0.953 3.209 -2.036", "H -2.761 0.031 -2.243", "H -2.660 0.825 0.010", "H -1.718 -2.702 -0.172", "H -0.604 -2.764 -3.458", "H 1.134 -3.698 -2.108", "H 1.707 -1.412 2.788", "H 1.644 -2.809 0.999", "H -3.992 1.646 1.721", "H 0.415 -0.923 3.843", "H -0.953 0.906 3.502", "H -0.769 2.226 2.702", "H -2.393 -1.425 2.133", "H -3.596 -0.495 2.385", "H -2.955 1.562 2.871"], "the products' complex": ["Si -0.498 -3.746 1.008", "Si -0.620 -2.838 -1.151", "Si 1.577 -2.271 -1.739", "Si 2.594 -0.729 -0.287", "Si 2.053 -1.018 1.988", "Si 0.000 -2.030 2.527", "Si -1.836 -0.570 2.540", "Si -2.100 0.538 0.478", "Si -2.186 -1.086 -1.241", "Si 2.237 1.410 -1.190", "O -0.211 3.843 -2.998", "O 0.669 1.643 -1.649", "O -0.958 1.663 0.250", "O 0.431 2.744 2.238", "O -1.795 4.102 -0.627", "H -1.792 -4.379 1.390", "H 0.549 -4.807 1.042", "H -1.063 -3.906 -2.099", "H 2.368 -3.536 -1.746", "H 1.624 -1.718 -3.123", "H 4.071 -0.957 -0.372", "H 2.161 0.298 2.682", "H 3.119 -1.885 2.569", "H 0.172 -2.619 3.890", "H -3.041 -1.403 2.834", "H -1.693 0.402 3.663", "H -3.477 1.139 0.488", "H -3.524 -1.750 -1.173", "H -2.100 -0.440 -2.584", "H 3.067 1.520 -2.421", "H 2.688 2.468 -0.242", "H -0.719 3.545 -3.767", "H -0.086 2.308 1.502", "H -0.031 1.626 -0.875", "H 0.147 3.015 -2.591", "H 1.058 2.068 2.532", "H -1.324 4.137 -1.485", "H -1.528 3.220 -0.262"], "intermediate 2": ["Si 1.650 1.339 -1.325", "Si 1.773 0.971 0.987", "Si 3.401 -0.662 1.415", "Si 2.694 -2.657 0.409", "Si 2.833 -2.256 -1.895", "Si 1.194 -0.671 -2.442", "Si -0.927 -1.495 -1.848", "Si -1.388 -1.286 0.459", "Si -0.280 0.233 1.866", "Si 0.428 -3.024 0.952", "O -2.795 -0.156 -0.005", "O -3.677 0.114 1.128", "O -1.515 3.898 0.357", "O -2.406 2.103 -1.457", "O -3.549 2.755 1.819", "H 0.603 2.351 -1.638", "H 2.949 1.891 -1.809", "H 2.160 2.253 1.653", "H 4.735 -0.227 0.905", "H 3.535 -0.827 2.892", "H 3.648 -3.751 0.772", "H 4.185 -1.768 -2.297", "H 2.572 -3.503 -2.672", "H 1.214 -0.417 -3.915", "H -1.910 -0.843 -2.767", "H -0.955 -2.947 -2.196", "H -2.317 -2.252 1.127", "H -1.065 1.454 2.209", "H 0.037 -0.423 3.171", "H 0.126 -4.354 0.312", "H 0.458 -3.366 2.419", "H -3.549 1.083 1.306", "H -0.652 3.628 0.704", "H -1.720 3.249 -0.366", "H -1.793 1.872 -2.170", "H -2.538 1.265 -0.938", "H -4.353 3.203 1.515", "H -2.809 3.226 1.362"]}, "run_times": ["search by a learned potential (OrbMol-v2) plus a model of solvation (38 atoms): 736 s on 32 vCPUs (Intel Xeon).", "convergence of saddles, with the descents to their ends, by B3LYP-D4 in C-PCM water, in PySCF, 4 runs (38 atoms): 1,585 to 2,355 s each on 16 vCPUs (AMD EPYC, Intel Xeon).", "relaxation of the lowest candidates by B3LYP-D4 in C-PCM water, in PySCF, 6 runs (26 to 38 atoms): 52 to 1,499 s each on 16 vCPUs (AMD EPYC, Intel Xeon).", "vibrations by B3LYP-D4 in C-PCM water, in PySCF, 14 runs (26 to 38 atoms): 543 to 1,857 s each on 32 vCPUs (AMD EPYC, Intel Xeon).", "search by a learned potential (OrbMol-v2) plus a model of solvation, 3 runs (12 to 27 atoms): 37 to 329 s each on 16 vCPUs (AMD EPYC, Intel Xeon).", "relaxation of the lowest candidates by B3LYP-D4 in C-PCM water, in PySCF, 3 runs (3 to 12 atoms): 17 to 139 s each on 4 vCPUs (AMD EPYC).", "vibrations by B3LYP-D4 in C-PCM water, in PySCF, 3 runs (3 to 12 atoms): 7 to 170 s each on 4 vCPUs (AMD EPYC).", "search by a learned potential (OrbMol-v2) plus a model of solvation, 2 runs (3 to 4 atoms): 10 to 60 s each on 4 vCPUs (AMD EPYC).", "def2-TZVPD single points in PySCF, in four functionals in SMD water, and in ωB97M-V also in C-PCM and a vacuum, 6 runs (38 atoms): 659 to 984 s each on 16 vCPUs (AMD EPYC).", "def2-TZVPD single points in PySCF, in four functionals in SMD water, and in ωB97M-V also in C-PCM and a vacuum, 4 runs (3 to 26 atoms): 18 to 874 s each on 4 vCPUs (AMD EPYC, Intel Xeon).", "def2-TZVPD single points in PySCF, in four functionals in SMD water, and in ωB97M-V also in C-PCM and a vacuum (27 atoms): 681 s on 8 vCPUs (Intel Xeon)."]}